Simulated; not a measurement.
{"formula": "MgCdSn2As4", "space_group": "I-4", "property": "band gap under pressure", "method": {"name": "r²SCAN+rVV10, from cells of slightly less and more volume with the shape and atoms relaxed, at 0 K", "program": "dft", "known_error": "In our tests of r²SCAN on nine mostly stiff crystals without moments, the gap's dE/d ln V was on average 1.0 eV from the measured one and its dE/dP 7 meV per GPa, though a soft crystal's error per GPa can be many times that."}, "notes": ["The slopes leave out spin–orbit coupling, which can change them."], "caution": "The crystal's structure or ground state is in some doubt; see the notes after the results.", "structure": {"cell": {"a": 6.095, "c": 11.903}, "sites": [["Mg", "2a", 0, 0, 0], ["Cd", "2c", 0, 0.5, 0.25], ["Sn", "2b", 0, 0, 0.5], ["Sn", "2d", 0, 0.5, 0.75], ["As", "8g", 0.2469, 0.252, 0.8765]], "relaxed_in": "r²SCAN+rVV10", "starting_structure": "a calculated one from the Open Quantum Materials Database"}, "values": {"gap_slope_with_pressure_meV_per_GPa": 84.0, "gap_slope_with_log_volume_eV": -4.74, "least_direct_gap_slope_with_log_volume_eV": -4.74, "hydrostatic_bulk_modulus_GPa": 56.5}, "ground_state": {"method": "r²SCAN+rVV10", "program": "dft", "energy_above_hull_meV_per_atom": 0, "band_gap_eV": 0.54, "band_gap_with_spin_orbit_eV": 0.47, "magnetic_order": "none"}, "notes_on_the_results": {"notes": ["With 2% less and more volume (steps of 0.02 in ln V), and the shape and atoms relaxed, the pressure changes by +1.18 and −1.08 GPa, which is a bulk modulus of 56.5 GPa. Each 1% of volume changes a by 0.33% and c by 0.34%.", "The r²SCAN+rVV10 gap changes by +96 meV when squeezed and by −94 meV when stretched, so dE/d ln V is −4.74 eV and dE/dP is 84.0 meV per GPa.", "The gap stays direct, so the least direct gap has nearly the same slope.", "The remaining notes are on the crystal's structure and ground state.", "At its size, the gap in r²SCAN+rVV10 is typically 20 to 40% too narrow, by our tests, and can be under half the real one."]}, "run_times": {"this_property": ["r²SCAN+rVV10 relaxation in a fixed cell, 5 runs (8 atoms, 200 k-points): from 18 s to 48 s (both of those: 3 steps) on 16 vCPUs, summing to 2.3 min.", "r²SCAN+rVV10 single point with band energies, 3 runs (8 atoms, 5×5×5 k-mesh): from 32 s (bands at 44 k-points) to 33 s (bands at 37 k-points) on 4 vCPUs (AMD EPYC), summing to 97 s.", "Together these used 44 vCPU-minutes."]}}